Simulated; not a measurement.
{"property": "adsorption energy beyond DFT", "adsorbate": "HNMe2", "adsorbate_name": "dimethylamine", "adsorbate_formula": "C2H7N", "surface": "amorphous SiO₂ with 4.1 OH per nm²", "series": ["Adsorption of ammonia and the methylamines on amorphous SiO₂ with 4.1 OH per nm², changing the number of methyl groups", "Adsorption of the secondary amines on amorphous SiO₂ with 4.1 OH per nm², changing the alkyl groups", "Adsorption of HNMe2 on hydroxylated amorphous oxides, changing the oxide", "Adsorption of HNMe2 on hydroxylated SiO₂, changing its form and face", "Adsorption of HNMe2 on the metals, nitrides and oxides that meet in selective deposition, changing the surface", "Adsorption of HNMe2 on amorphous SiO₂, changing how the surface is ended"], "definition": "The energy of the slab with one adsorbate, less those of the relaxed clean slab and the free adsorbate, so that a negative one means binding. It has no zero-point, thermal or spin–orbit term.", "slab": "The slab was cut from a glass that the learned potential PET-MAD-S 1.6 quenched from the melt, and that r²SCAN+rVV10 relaxed to zero stress. Its lower part is held, and the cut bonds there are capped with H or OH. That potential chose which silanols to condense, and annealed the top, and r²SCAN+rVV10 then chose among several forms. Its cell has 60 O, 29 Si and 12 H, and one adsorbate on one side, which is 0.69 per nm².", "structures": "A value beyond DFT is from single points on r²SCAN+rVV10's lattice and structures, and not at its own minimum. The structure with the adsorbate is the lowest found in which it stays whole, from poses that learned potentials proposed. No atom of it is within bonding distance of the surface. It accepts 1 hydrogen bond.", "methods": {"RPA": "Exact exchange and the RPA's correlation on PBEsol's orbitals, with PAW, cutoffs of 570 eV for the orbitals and 200 eV for the response, and the DFT code's own corrections for that cutoff and for the mesh. It takes the whole slab, without spin, in a cell 22 Å high, with the Γ point, and the free adsorbate in a box. rSE adds renormalised single excitations.", "CCSD(T)-corrected": "The slab's value in RPA+rSE, plus CCSD(T)'s less RPA+rSE's on the slab's atoms that lie round the adsorbate, which are cut alike from the clean slab. With H on their 15 cut bonds they make a cluster of 3 separate pieces, H14O11Si7 and 2 × H2O. CCSD(T) is MP2, extrapolated from triple- and quadruple-zeta sets with half of the counterpoise correction, plus its difference from MP2 in the smaller set, with frozen cores, frozen natural orbitals and a tolerance of 1 meV. The sets are correlation-consistent, with diffuse functions on N and O. The cluster's RPA is extrapolated like its MP2, and its functionals take the larger set.", "the functionals": "Plane-wave PAW DFT, with a dipole correction and Gaussian smearing of 0.01 eV, extrapolated to none. r²SCAN+rVV10 relaxed the slabs at a cutoff of 570 eV with the Γ point. rev-vdW-DF2, RPBE-D3, HSE06-D3 and ωB97M-V are self-consistent single points on those structures, at 510 eV (570 for ωB97M-V). D3 is the dftd3 library's, with zero damping for RPBE and Becke–Johnson damping for HSE06. The free adsorbate is in a box, at Γ, relaxed from a conformer that the learned potential OrbMol chose. The DFT code's cutoffs are the middle of a smooth edge, and its single points have its search for lower electronic states. The slab's runs have no spin, and that with the adsorbate was tested for a magnetic state."}, "known_errors": {"beyond DFT": "Against 14 measured energies of small molecules on hydroxylated silica, CCSD(T)-corrected erred by 0.43 eV (79%) on average, nearly all by binding too strongly, which missed our marks; r²SCAN+rVV10 erred by 0.51 eV (95%) in the same cases. All but one set a powder against the best site of one patch of glass, which is a hollow or a strained Si. In tests of convergence alone, a finer mesh or a higher response cutoff moved the RPA by 0.01 eV (1%) on average. A larger cluster moved the corrected value by 0.01 eV (1%). It also keeps the difference between RPA+rSE in plane waves and in Gaussians, which was 0.02 eV (2%) on average and 0.09 eV at most.", "the functionals": "Against 14 measured energies of small molecules on hydroxylated silica, r²SCAN+rVV10 failed our check. It missed them by 0.51 eV on average (95% of their mean), mostly binding too strongly, and changes between like cases by 0.30 eV (326%). The other methods' errors in the energies were 83% in rev-vdW-DF2, 78% in RPBE-D3, 101% in HSE06-D3 and 93% in ωB97M-V. All but one of those cases set a powder against the best site of a small patch of glass, which has deep hollows and strained Si. They leave out additions across a Si–O bond, by a rule made after the first results. On quartz, the one crystal, r²SCAN+rVV10's error was 5%. In 76 adsorptions of molecules on silicon and, less often, its oxide and nitride, mostly weak ones, the mean differences from our values corrected to CCSD(T) were 8% (0.05 eV) for r²SCAN+rVV10, 10% for rev-vdW-DF2, 12% for ωB97M-V, 15% for RPBE-D3 and 17% for HSE06-D3. In 70 random cases, two searches that were at least as thorough as this one differed by over 0.05 eV in five (by up to 1.2 eV, or about 50%), and in a sixth only one of them found a minimum with the molecule whole. So a lower structure is missed in a few per cent or more. In 25 cases, 1.3 to 2 times the area moved the energy by 0.02 eV on average (1%), and 0.19 at most. In 27 cases on nine crystalline faces, a slab half as thick again moved it by 0.01 eV on average (1%) and 0.08 at most, but on rutile TiO₂(110) the thickness moved it by up to 0.3 eV (12%). "}, "notes": ["This is one patch of 1.5 nm² of one glass, whose sites differ from each other and from other patches'. It has strained small rings, and hollows about 5 Å deep.", "The energies here count from a higher, metastable form.", "In r²SCAN+rVV10 the search also met a lower product of a reaction, so the whole adsorbate is at best metastable."], "adsorption_energy_eV": {"CCSD(T)-corrected": -0.87, "RPA+rSE": -0.93, "RPA": -0.81, "r²SCAN+rVV10": -0.96, "rev-vdW-DF2": -0.96, "RPBE-D3": -0.97, "HSE06-D3": -0.99, "ωB97M-V": -0.88}, "agreement": "All the methods agree on the sign.", "by_how_much_each_binds_more_than_that_CCSD(T)_value_percent": {"RPA+rSE": 7, "RPA": -7, "r²SCAN+rVV10": 10, "rev-vdW-DF2": 10, "RPBE-D3": 11, "HSE06-D3": 14, "ωB97M-V": 1}, "parts_of_RPA+rSE_eV": {"without_correlation": 0.03, "RPA_correlation": -0.84, "single_excitations": -0.12}, "the_cluster": {"adsorption_energy_on_it_alone_eV": {"r²SCAN+rVV10": -0.86, "ωB97M-V": -0.77, "Hartree–Fock": -0.09, "MP2": -0.8, "RPA": -0.7, "RPA+rSE": -0.83, "CCSD(T)": -0.77}, "the_slab's_CCSD(T)_value_with_r²SCAN+rVV10_in_place_of_RPA+rSE_eV": -0.86, "whole_counterpoise_correction_of_extrapolated_MP2_eV": 0.014, "largest_T1_diagnostic": 0.012, "structure": {"about": "In Å, with z along the outward normal. The cluster's last 15 H are its caps.", "adsorbate": ["C 0.00 0.00 0.00", "N -0.99 -1.07 -0.19", "C -0.46 -2.16 -1.02", "H -0.43 0.78 0.62", "H 0.93 -0.37 0.45", "H 0.24 0.43 -0.97", "H -1.23 -1.45 0.72", "H -1.22 -2.94 -1.13", "H 0.44 -2.60 -0.60", "H -0.22 -1.76 -2.01"], "cluster": ["O -2.59 -1.97 -5.26", "Si -0.97 -1.92 -5.16", "Si -3.86 -2.88 -4.90", "Si -0.26 -4.95 -4.68", "O -0.31 -3.32 -4.60", "O -1.75 -5.49 -4.46", "O -0.58 -0.65 -4.19", "O 0.67 -5.65 -3.55", "Si -1.10 0.90 -4.10", "O -3.59 -3.43 -3.41", "O -2.61 0.93 -3.51", "Si -4.05 -4.56 -2.35", "Si -1.10 3.21 -2.46", "O 3.93 -4.50 -1.87", "Si -3.11 1.34 -1.98", "O -2.11 2.51 -1.41", "O -0.30 1.94 -3.12", "O -3.17 -4.43 -0.99", "H -3.62 -4.06 -0.23", "O -5.86 -0.19 -1.24", "H -4.92 -0.33 -0.99", "O -3.15 0.05 -1.03", "H -2.25 -0.45 -0.71", "H -0.51 -1.67 -6.55", "H -3.96 -4.03 -5.83", "H -5.14 -2.14 -5.02", "H 0.19 -5.41 -6.02", "H -2.32 -6.21 -4.20", "H 1.03 -6.45 -3.15", "H -0.88 1.50 -5.44", "H -3.79 -5.92 -2.89", "H -5.48 -4.30 -2.05", "H -1.95 4.01 -3.39", "H -0.07 4.17 -1.98", "H 3.89 -5.40 -2.21", "H 4.62 -3.83 -1.92", "H -4.48 1.90 -2.09", "H -5.96 0.62 -1.75"]}}, "run_times": ["r²SCAN+rVV10 and ωB97M-V on capped clusters or the free adsorbate, in a quadruple-zeta basis, in the DFT code (48 atoms): 9 s on one H200.", "r²SCAN+rVV10 and ωB97M-V on capped clusters or the free adsorbate, in a quadruple-zeta basis, in the DFT code (10 atoms): 5 s on 16 vCPUs (AMD EPYC).", "MP2 on capped clusters or the adsorbate, in triple- and quadruple-zeta bases, in the DFT code (48 atoms): 150 s on one H200.", "MP2 on capped clusters or the adsorbate, in triple- and quadruple-zeta bases, in the DFT code (10 atoms): 8 s on 16 vCPUs (AMD EPYC).", "the RPA on PBEsol's orbitals, for capped clusters or the adsorbate, in triple- and quadruple-zeta bases, in the DFT code (48 atoms): 148 s on one H200.", "the RPA on PBEsol's orbitals, for capped clusters or the adsorbate, in triple- and quadruple-zeta bases, in the DFT code (10 atoms): 9 s on 16 vCPUs (Intel Xeon).", "CCSD(T) on capped clusters or the free adsorbate, in a triple-zeta basis, in the DFT code (48 atoms): 35 s on one H200.", "CCSD(T) on capped clusters or the free adsorbate, in a triple-zeta basis, in the DFT code (10 atoms): 8 s on 16 vCPUs (AMD EPYC).", "the RPA on PBEsol's orbitals, in the DFT code, 2 runs (101 to 111 atoms): 61 to 72 s each on one H200.", "the RPA on PBEsol's orbitals, for the free adsorbate, in the DFT code (10 atoms): 26 s on one H100."]}